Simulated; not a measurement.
{"formula": "NaBiO3", "space_group": "R-3", "property": "relaxed structure and ground state", "method": {"name": "PBE", "program": "VASP 6.6.1", "in_general": "The crystal is relaxed with density functional theory in VASP, a plane-wave PAW code, using PBE, a GGA functional, with spin. DFT starts from a learned potential's guess (PET-MAD or PET-OMat) where that lies near the starting structure, and from the starting structure too where the guess goes far. A few collinear magnetic orders are tried wherever a moment survives, and the relaxation keeps the starting symmetry unless such an order lowers it. All this is at 0 K, for perfectly ordered crystals, without zero-point energy, spin–orbit coupling, a Hubbard U or long-range dispersion forces. VASP gives the energies, forces and stresses, and our own optimiser moves the atoms and the cell, with the stress corrected for the finite cutoff."}, "values": {"volume_Å3_per_atom": 15.14, "density_g_per_cm3": 6.14, "formation_energy_eV_per_atom": -1.145, "band_gap_eV": 1.13, "least_direct_gap_eV": 1.24, "magnetic_order": "none"}, "structure": {"cell": {"a": 5.672, "c": 16.301}, "sites": [["Na", "6c", 0, 0, 0.1375], ["Bi", "6c", 0, 0, 0.3426], ["O", "18f", 0.0163, 0.3882, 0.9257]], "relaxed_in": "PBE", "starting_structure": "a measured one from the Crystallography Open Database", "before_relaxation": {"space_group": "R-3", "cell": {"a": 5.567, "c": 15.989}, "sites": [["Na", "6c", 0, 0, 0.1446], ["Bi", "6c", 0, 0, 0.3428], ["O", "18f", 0.0174, 0.3888, 0.9256]]}}, "measured": ["Measured at an unlisted temperature: a = 5.567 Å and c = 15.989 Å (Kumada et al., Materials Research Bulletin 35, 2397, 2000; COD 1526788). The relaxed volume is 5.8% larger. In the measured cell, the relaxed fractional coordinates put every atom within 0.12 Å of its measured place."], "notes_on_the_results": {"notes": ["Relaxed NaBiO₃: space group R-3, 10 atoms in the primitive cell, 15.14 Å³ per atom, 6.14 g/cm³", "Neighbours: Na has 6 O (3 at 2.39 and 3 at 2.61 Å) [NaO₆ octahedron, angles 69 to 103°]. Bi has 6 O (3 at 2.13 and 3 at 2.18 Å) [BiO₆ octahedron, angles 80 to 98°]. O has 2 Bi at 2.13 and 2.18 Å and 2 Na at 2.39 and 2.61 Å. The shortest Bi–Bi distance is 3.29 Å, Na–Bi 3.34 Å and Na–Na 3.41 Å.", "Formation energy: −1.145 eV per atom, from bcc Na (space group Im-3m), rhombohedral Bi (space group R-3m) and O₂ molecules.", "Magnetism: no moments survive from a start with parallel spins.", "Band gap (PBE): 1.13 eV, indirect, from a point near k = (0.56, −0.39, 0.44) to Γ. The least direct gap is 1.24 eV, at Γ. Here k is in the reciprocal axes of the conventional cell."]}, "run_times": {"this_calculation": ["VASP, PBE single point, 2 runs (10 atoms): 33 s (50 k-points, spin-polarised, light settings) and 54 s (162 k-points) on 16 vCPUs.", "The learned potential PET-OMat, finite-difference Hessian to precondition DFT's relaxation (10 atoms): 8 s on 4 vCPUs (Intel Xeon).", "VASP, PBE relaxation (10 atoms, 50 k-points, 3 steps): 94 s on 16 vCPUs (AMD EPYC).", "VASP, PBE single point with band energies (10 atoms, 4×4×4 k-mesh, bands at 130 k-points): 1.9 min on 16 vCPUs (AMD EPYC).", "Together these used 78 vCPU-minutes."]}}